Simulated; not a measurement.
{"formula": "SmPdCd", "space_group": "P-62m", "property": "relaxed structure and formation energy", "method": {"name": "r²SCAN", "program": "our DFT code", "known_error": "On compounds of trivalent lanthanides with 4f in the core in our tests, it missed measured volumes by 1.5% and five formation enthalpies by 0.1 eV per atom on average. Its competing phases and elements may have used one too. Put on one zero, their energies agreed within 0.13 meV per atom in nine of ten, but about one magnetic run in fifty ended in another state."}, "notes": ["A learned potential took the relaxation's first steps, and DFT finished it. No distortion of lower symmetry was looked for, except any that an order of spins or orbitals brings, so the crystal may be unstable against one.", "The hull is built from a list of measured and predicted phases of these elements, in the same method. Most of those were relaxed by a learned potential and then loosely by DFT, which in a few left the potential's cell as it was.", "The states at the Fermi level are averaged over about 0.1 eV.", "A label such as Pd1 counts that element's sites, in the structure's order.", "Our list of phases has no other structure of this formula, so none was compared.", "Sm is calculated as trivalent, with its 4f electrons held in the core, so their moment and levels are left out. Its PAW file is pslibrary's, regenerated with an added f projector that was set by agreement with VASP.", "Holding 4f in the core leaves false steps in formation energy from one lanthanide to the next. The energy above the hull mostly cancels these steps. A frozen 4f shell overstates the lanthanides' contraction. In our r²SCAN tests against measured cells, insulators' volumes were typically 2% too large with Pr or Nd and 1 to 2% too small with Dy to Tm, against 0.5% too large with Y, La or Lu."], "structure": {"cell": {"a": 7.648, "c": 3.953}, "sites": [["Sm", "3f", 0.406, 0, 0], ["Pd", "1a", 0, 0, 0], ["Pd", "2d", "1/3", "2/3", 0.5], ["Cd", "3g", 0.7461, 0, 0.5]], "relaxed_in": "r²SCAN", "before_relaxation": {"source": "a calculated one from the Materials Project", "space_group": "P-62m", "cell": {"a": 7.628, "c": 4}, "sites": [["Sm", "3f", 0.4049, 0, 0], ["Pd", "1a", 0, 0, 0], ["Pd", "2d", "1/3", "2/3", 0.5], ["Cd", "3g", 0.746, 0, 0.5]]}}, "values": {"formation_energy_eV_per_atom": -0.734, "energy_above_hull_meV_per_atom": 0, "band_gap_eV": 0.0, "states_at_fermi_level_per_eV_per_atom": 0.7, "unenhanced_sommerfeld_coefficient_mJ_per_K2_per_mol_of_atoms": 1.64, "density_g_per_cm3": 9.18, "volume_Å3_per_atom": 22.25, "magnetic_order_without_4f_moments": "none", "dimensions_of_bonding": 3, "is_polar": false, "nearest_neighbours_Å": {"Pd–Cd": 2.77, "Sm–Pd": 3.05}, "neighbours": {"Sm": "5 Pd (4 at 3.05 and 1 at 3.11 Å) and 6 Cd (2 at 3.27 and 4 at 3.36 Å)", "Pd1": "6 Cd at 2.77 Å and 3 Sm at 3.11 Å", "Pd2": "3 Cd at 2.90 Å and 6 Sm at 3.05 Å", "Cd": "4 Pd (2 at 2.77 and 2 at 2.90 Å), 6 Sm (2 at 3.27 and 4 at 3.36 Å) and 2 Cd at 3.36 Å"}, "shortest_distances_of_other_pairs_Å": {"Sm–Sm": 3.95, "Pd–Pd": 3.95}, "lowest_mixture_of_other_formulas": [{"formula": "Sm2Pd2Cd", "space_group": "P4/mbm", "share_of_atoms": 0.556, "formation_energy_eV_per_atom": -0.812, "structure_is_from": "the Materials Project"}, {"formula": "SmPdCd2", "space_group": "Cmcm", "share_of_atoms": 0.444, "formation_energy_eV_per_atom": -0.609, "structure_is_by_analogy": true}], "energy_above_that_mixture_meV_per_atom": -12}, "notes_on_the_results": {"notes": ["The formation energy is relative to rhombohedral Sm, fcc Pd (ferromagnetic in r²SCAN, unlike the real metal; the moments lower it by about 10 meV per atom) and hcp Cd.", "The relaxed crystal is itself among the listed phases, one from the Materials Project, and the Materials Project or the COD lists a sample in its space group.", "No lower state came from starting with parallel or opposed spins."]}, "run_times": {"relaxation_and_ground_state": ["Our DFT code, r²SCAN single point, 13 runs (9 atoms): from 15 s (225 k-points, light settings) to 43 s (225 k-points, spin-polarised, light settings) on 4 vCPUs (AMD EPYC), summing to 6.1 min.", "Our DFT code, r²SCAN single point, 6 runs (18 atoms, spin-polarised, light settings): from 19 s (5×5×5 k-mesh) to 47 s (180 k-points) on 16 vCPUs (AMD EPYC), summing to 3.0 min.", "Our DFT code, r²SCAN relaxation (9 atoms, 250 k-points, 5 steps): 31 s on 4 vCPUs (AMD EPYC).", "Our DFT code, r²SCAN single point with band energies (9 atoms, 250 k-points, bands at 128 k-points): 21 s on 16 vCPUs (AMD EPYC).", "Together these used 79 vCPU-minutes."]}}